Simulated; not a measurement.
{"formula": "CaWO4", "space_group": "I4_1/a", "property": "the optical frequencies, with the atoms that move in each", "method": {"name": "lattice dynamics at Γ, starting from the crystal as relaxed in optB88-vdW", "program": "VASP 6.6.1", "run_in": "optB88-vdW", "as_run": ["VASP calculated the vibrations at Γ from displacements in optB88-vdW, for the relaxed crystal."], "in_general": "The harmonic frequencies at the zone centre of the primitive cell are calculated in the ground state's own method and magnetic order, for a metal or an insulator. They leave out the longitudinal shift, anharmonicity and the rest of the zone, so they can't show that a crystal is stable. Against 15 or more crystals' measurements, r²SCAN's and HSE06's highest frequency was typically 2 or 3% off, more if soft. Our DFT code gives the force constants, or VASP the forces on displaced atoms, from which our own scripts take them. The scripts impose the crystal's symmetry and the acoustic sum rule, and find the modes."}, "notes": ["VASP calculated the vibrations at Γ from displacements in optB88-vdW, for the relaxed crystal."], "structure": {"origin_choice": 2, "cell": {"a": 5.255, "c": 11.378}, "sites": [["Ca", "4a", 0, 0.25, 0.125], ["W", "4b", 0, 0.25, 0.625], ["O", "16f", 0.1537, 0.0066, 0.7114]], "relaxed_in": "optB88-vdW", "starting_structure": "a measured one from the Crystallography Open Database"}, "values": {"lowest_optical_vibration_at_Γ_in_cm⁻¹": 83, "highest_vibration_at_Γ_without_the_longitudinal_shift_in_cm⁻¹": 896}, "notes_on_the_results": {"notes": ["Optical vibrations at Γ in cm⁻¹, each with the element that has the largest share of its kinetic energy: 83 (84% W), 116 (×2, 80% W), 139 (×2, 95% O), 172 (55% Ca), 192 (×2, 93% Ca), 198 (×2, 82% Ca), 210 (100% O), 219 (93% Ca), 231 (70% O), 265 (100% O), 270 (×2, 92% O), 296 (×2, 90% O), 320 (100% O), 324 (95% O), 388 (97% O), 395 (×2, 97% O), 425 (97% O), 430 (100% O), 768 (91% O), 776 (×2, 88% O), 783 (×2, 89% O), 820 (88% O), 890 (100% O), 896 (100% O). In a polar crystal these are the transverse frequencies.", "Each element's frequency in cm⁻¹, if one of its atoms moved in every primitive cell, all in step, with the other atoms held, as a root mean square over sites and directions: Ca 198, W 289 and O 515. The root mean square of all the frequencies at Γ, with the three acoustic ones as zero, is 445 cm⁻¹."]}, "run_times": {"this_calculation": ["VASP, optB88-vdW forces in one displaced cell for Γ phonons, 10 runs (12 atoms, 75 k-points): 2.6 to 4.0 min each on 16 vCPUs, summing to 33 min."]}}